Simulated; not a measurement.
{"formula": "LaCu2Sn2", "space_group": "C2/m", "property": "Bader charges", "method": {"name": "r²SCAN, with Bader's analysis of the density", "program": "our DFT code", "known_error": "In our tests on over 100 crystals, our DFT code's and VASP's mean charges of an element differed by 0.01 e in the median, and by about 0.3 e at most, in perchlorates, where our DFT code's match a calculation with all the electrons."}, "notes": ["A Bader charge is not an oxidation state: in a salt it's usually smaller, and in an alloy it also counts how the atoms share the space.", "Our own script averages the atoms' charges, and gives any maximum of the density on a bond between two like atoms of a non-metal or metalloid to those atoms.", "Electrons between the atoms, as in an electride, count as an atom's unless the density has a maximum there.", "The values leave out spin–orbit coupling."], "values": {"mean_charges_e": {"La": 1.51, "Cu": -0.39, "Sn": -0.36}, "mean_basin_volumes_Å3": {"La": 23.6, "Cu": 16.2, "Sn": 26.0}}, "structure": {"cell": {"a": 11.291, "b": 4.356, "c": 4.68, "beta": 110.25}, "sites": [["La", "2a", 0, 0, 0], ["Cu", "4i", 0.2534, 0, 0.8435], ["Sn", "4i", 0.3622, 0, 0.4287]], "relaxed_in": "r²SCAN", "starting_structure": "a calculated one from the Alexandria database"}, "ground_state": {"method": "r²SCAN", "program": "our DFT code", "energy_above_hull_meV_per_atom": 0, "magnetic_order": "none"}, "run_times": {"this_property": ["Our DFT code, r²SCAN single point with Bader charges (5 atoms, 864 k-points): 29 s on 4 vCPUs (AMD EPYC)."]}}